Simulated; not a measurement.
{"formula": "LiPN2", "space_group": "I-42d", "property": "large polarons", "method": {"name": "r²SCAN, by Fröhlich's model and Feynman's solution of it, from the band masses, the Born charges and the vibrations at Γ", "program": "our DFT code", "known_error": "In our tests on six simple semiconductors and halides, the electrons' coupling lay within 20% of the value that follows from measurements in five (listed by Devreese, arXiv:cond-mat/0004497) and was half of it in CuCl (whose measured phonon we took from memory), and holes, edges of d or f bands and compounds of Pb, Bi or Po weren't tested."}, "notes": ["Masses are in electron masses, at the polar phonons' energy from each band edge, and α is the Fröhlich coupling. The model leaves out short-range forces, which can trap a carrier whatever its α.", "Here k is in the reciprocal vectors of the cell that is given.", "The remaining notes are on the crystal's structure and ground state.", "The gap in r²SCAN is typically 20 to 30% too narrow, by our tests."], "structure": {"cell": {"a": 4.527, "c": 7.252}, "sites": [["Li", "4a", 0, 0, 0], ["P", "4b", 0, 0, 0.5], ["N", "8d", 0.3314, 0.25, 0.125]], "relaxed_in": "r²SCAN", "starting_structure": "a measured one from the Crystallography Open Database"}, "values": {"electron_frohlich_coupling": 1.03, "electron_polaron_binding_meV": 115, "electron_polaron_mass_m_e": 0.54, "hole_frohlich_coupling": 1.78, "hole_polaron_binding_meV": 202, "hole_polaron_mass_m_e": 1.9, "mean_longitudinal_polar_phonon_meV": 110}, "ground_state": {"method": "r²SCAN", "program": "our DFT code", "energy_above_hull_meV_per_atom": 0, "magnetic_order": "none"}, "repeats": [{"of": "large polarons", "report": ["Large polarons: repeated with the electronic permittivity and Born charges from finite fields in VASP with r²SCAN, and the bands from VASP, at its own edges.", "ε∞ is 3.98 and ε₀ is 8.61, and 1/ε∞ − 1/ε₀, as a mean over directions, is 0.134. The longitudinal polar modes that screen most lie between 58 and 146 meV.", "Electrons, at Γ: the conductivity mass is 0.45, and α uses ⟨√m⟩² = 0.45. With a mean phonon of 111 meV, α is 1.01 and the length √(ħ/2mω) is 8.7 Å. The polaron is bound by 114 meV, and its mass is 0.53.", "Holes, at the zone-boundary point k = (0.5, 0, 0.5): the conductivity mass is 1.3, and α uses ⟨√m⟩² = 1.4. With a mean phonon of 111 meV, α is 1.76 and the length √(ħ/2mω) is 5.0 Å. The polaron is bound by 201 meV, and its mass is 1.9. Another valley at a point near k = (0.19, 0, 1), 0.14 eV further from the gap, is left out."]}], "notes_on_the_results": {"notes": ["ε∞ is 3.99 and ε₀ is 8.73, and 1/ε∞ − 1/ε₀, as a mean over directions, is 0.136. The longitudinal polar modes that screen most lie between 57 and 146 meV.", "Electrons, at Γ: the conductivity mass is 0.45, and α uses ⟨√m⟩² = 0.45. Summed over the polar modes, α is 1.03, and with a mean phonon of 111 meV the length √(ħ/2mω) is 8.8 Å. The polaron is bound by 115 meV, and its mass is 0.54.", "Holes, at the zone-boundary point k = (0.5, 0, 0.5): the conductivity mass is 1.3, and α uses ⟨√m⟩² = 1.4. Summed over the polar modes, α is 1.78, and with a mean phonon of 111 meV the length √(ħ/2mω) is 5.0 Å. That is only a few atomic spacings, so the model's values are rough. The polaron is bound by 202 meV, and its mass is 1.9. Another valley at a point near k = (0.19, 0, 1), 0.14 eV further from the gap, is left out."]}, "run_times": {"this_property": ["Our DFT code, r²SCAN DFPT Γ-point phonons, permittivity and Born charges with their ground state (8 atoms, 5×5×5 k-mesh, further k-points of its own for the field's response): 21 s on 4 vCPUs (AMD EPYC).", "Our DFT code, r²SCAN single point with band energies, 5 runs (8 atoms, 5×5×5 k-mesh): from 6 s (bands at 49 k-points) to 8 s (bands at 105 k-points) on 4 vCPUs (AMD EPYC), summing to 33 s.", "Together these used 3.6 vCPU-minutes."]}}